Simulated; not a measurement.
{"formula": "Cs2MnBr4Cl2", "space_group": "I4/mmm", "property": "Bader charges", "method": {"name": "r²SCAN+U+rVV10 (U = 1.7 eV on Mn), with Bader's analysis of the density", "program": "our DFT code", "known_error": "In our tests on over 100 crystals, our DFT code's and VASP's mean charges of an element differed by 0.01 e in the median, and by about 0.3 e at most, in perchlorates, where our DFT code's match a calculation with all the electrons."}, "notes": ["A Bader charge is not an oxidation state: in a salt it's usually smaller, and in an alloy it also counts how the atoms share the space.", "Our own script averages the atoms' charges, and gives any maximum of the density on a bond between two like atoms of a non-metal or metalloid to those atoms.", "The remaining notes are on the crystal's structure and ground state.", "In our tests on five chlorides and bromides, the gap in r²SCAN with a U was up to 1.5 eV too narrow.", "r²SCAN+U+rVV10 can choose the wrong magnetic order, or give one to a crystal that really has none."], "structure": {"cell": {"a": 7.298, "c": 10.611}, "sites": [["Cs", "4d", 0, 0.5, 0.25], ["Mn", "2a", 0, 0, 0], ["Br", "8h", 0.241, 0.241, 0], ["Cl", "4e", 0, 0, 0.2166]], "relaxed_in": "r²SCAN+U+rVV10 (U = 1.7 eV on Mn)", "starting_structure": "a calculated one from the Alexandria database"}, "values": {"mean_charges_e": {"Cs": 0.86, "Mn": 1.52, "Br": -0.51, "Cl": -0.6}, "mean_basin_volumes_Å3": {"Cs": 35.4, "Mn": 9.3, "Br": 35.1, "Cl": 30.6}}, "ground_state": {"method": "r²SCAN+U+rVV10", "program": "our DFT code", "energy_above_hull_meV_per_atom": 46, "magnetic_order": "antiferromagnetic"}, "run_times": {"this_property": ["Our DFT code, r²SCAN+U+rVV10 single point with Bader charges (18 atoms, 216 k-points, spin-polarised): 70 s on 16 vCPUs (Intel Xeon)."]}}